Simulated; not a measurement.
{"formula": "CuRuBr6", "space_group": "C2/m", "property": "magnetic ground state among collinear orders", "method": {"name": "r²SCAN+rVV10", "program": "dft", "known_error": "On insulators without a U in our tests, it told rightly whether a magnet has a net moment or is an antiferromagnet in 124 of 135, missed measured ordered moments by 0.4 μB on average, and gave an order to 9 of 22 that really have none. Its competing phases and elements may have used any of our builds. Put on one zero, their energies agreed within 0.13 meV per atom in nine of ten, but about one magnetic run in fifty ended in another state."}, "notes": ["The moments are spins alone, and a site's is that within a sphere whose radius is about 0.4 of its atom's shortest bond. That holds only a third to three quarters of a 4d or 5d ion's spin.", "A label such as Br1 counts that element's sites, in the structure's order.", "r²SCAN binds monovalent Cu in halides too weakly against divalent Cu and the metal, by 0.3 to 0.5 eV for each Cu atom in our tests against measurement. So it makes the real CuCl, CuBr and CuI unstable, and halides with less Cu too stable.", "Without a U, the gap in r²SCAN+rVV10 of a compound with moments on an open d shell can be several times too narrow."], "caution": "Some of these results are doubtful; see the notes after them.", "values": {"magnetic_order": "antiferromagnetic", "kind_of_order_is_decided_in_this_method": true, "net_moment_μB_per_formula_unit": 0.0, "site_moments_μB": {"Cu": [0.48, -0.48], "Ru": [1.23, -1.23], "Br1": [0.14, -0.14], "Br2": [0.09, -0.09]}, "list_of_orders": [{"order": "the ground state's order (spins opposed in half of the Cu–Ru pairs at 3.60 Å, half at 5.48 Å, half of the Cu–Cu pairs at 6.34 Å and all of the Cu–Ru pairs at 6.34 Å)", "energy_meV_per_magnetic_atom": -24}, {"order": "spins opposed in half of the Cu–Ru pairs at 3.60 Å, half at 5.48 Å, none of the Cu–Cu pairs at 6.34 Å and half of the Cu–Ru pairs at 6.34 Å", "energy_meV_per_magnetic_atom": -22}, {"order": "spins opposed in half of the Cu–Ru pairs at 3.60 Å, half at 5.48 Å, half of the Cu–Cu pairs at 6.34 Å and half of the Cu–Ru pairs at 6.34 Å", "energy_meV_per_magnetic_atom": -19.8}, {"order": "spins opposed in none of the Cu–Ru pairs at 3.60 Å, all at 5.48 Å, half of the Cu–Cu pairs at 6.34 Å and half of the Cu–Ru pairs at 6.34 Å", "energy_meV_per_magnetic_atom": -19.7}, {"order": "Cu opposed to Ru (spins opposed in all of the Cu–Ru pairs at 3.60 Å, all at 5.48 Å, none of the Cu–Cu pairs at 6.34 Å and all of the Cu–Ru pairs at 6.34 Å)", "energy_meV_per_magnetic_atom": -7.6}, {"order": "parallel spins", "energy_meV_per_magnetic_atom": 0}]}, "structure": {"cell": {"a": 6.542, "b": 10.814, "c": 7.188, "beta": 123.1}, "sites": [["Cu", "2a", 0, 0, 0], ["Ru", "2c", 0, 0, 0.5], ["Br", "4i", 0.4417, 0, 0.7205], ["Br", "8j", 0.0026, 0.156, 0.2422]], "relaxed_in": "r²SCAN+rVV10", "starting_structure": "a calculated one from the Alexandria database"}, "ground_state": {"method": "r²SCAN+rVV10", "program": "dft", "energy_above_hull_meV_per_atom": 3}, "notes_on_the_results": {"notes": ["By their coarse meshes of k-points, the list's energies can be several meV off.", "Spins are opposed in half of the Cu–Ru pairs at 3.59 Å. The spins form (101) layers 1.6 Å apart, two up and two down. The pairs that Br bridges at over 140° are Cu–Br–Ru at 5.48 Å (180°), half opposed.", "This is the lowest state found from 16 collinear starts. The list's distances and energies, per Cu or Ru atom, are from rougher runs with fewer k-points, on the structure relaxed from parallel spins. With the two compared states relaxed and with the full k-points, this state lies 24 meV per Cu or Ru atom below parallel spins. The list leaves out further states, from −19.5 up.", "The ground state leaves out spin–orbit coupling, which is strong on Ru, and can change or remove the moments, and with them the order and any gap."]}}